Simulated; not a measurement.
{"formula": "Al(SO4)F", "space_group": "C2/c", "property": "Seebeck coefficient against doping and temperature", "of": {"carriers": "electrons"}, "method": {"name": "Boltzmann equation at a constant relaxation time, on r²SCAN's bands with spin–orbit coupling", "program": "The DFT code and BoltzTraP2 26.3.1", "known_error": "In our only tests with gaps over 1 eV in r²SCAN, on three oxides and TiCoSb, whose gaps reach 2.2 eV, it fell short of all 14 measured coefficients, typically by a third."}, "notes": ["BoltzTraP2 interpolated the bands from 358 k-points that symmetry leaves distinct, and misses further points near the edges by about 1 meV.", "Each mass is that of one parabolic band with as many electrons and the same conductivity or Seebeck coefficient.", "The values without an axis are for grains of all orientations side by side. In so low a symmetry the axes are the conductivity's principal ones, which are found anew at each doping and temperature.", "While one sign of carrier conducts, the coefficient depends on how the relaxation time changes with energy, and not on its length. The second set of values has scattering in proportion to the density of states, which in doped crystals missed measurements by more, nearly always falling short, and sometimes had the wrong sign.", "The highest power factor is sought among the dopings of 10¹⁷ to 10²¹ per cm³ that give the coefficient the carriers' own sign, and leave the Fermi level within 0.5 eV of the gap.", "Doping only moves the Fermi level in the static crystal's bands, which is crude at 10²¹ per cm³. Phonon drag and polarons are left out, and whether the crystal can be so doped or so heated isn't calculated.", "The remaining notes are on the crystal's structure and ground state.", "The gap in r²SCAN is typically 20 to 30% too narrow, by our tests."], "caution": "Some of these results are doubtful; see the notes after them.", "values": {"net_doping_per_cm3": [1e+18, 1e+19, 1e+20, 1e+21], "seebeck_coefficient_microvolt_per_K": {"300 K": [-412, -221, -73, null], "600 K": [-503, -307, -131, null], "900 K": [-556, -359, -174, null]}, "seebeck_coefficient_with_scattering_by_density_of_states_microvolt_per_K": {"300 K": [-363, -178, -48, null], "600 K": [-454, -260, -93, null], "900 K": [-506, -310, -129, null]}, "seebeck_coefficient_by_axis_microvolt_per_K": {"best conducting": {"300 K": [-413, -221, -73, null], "600 K": [-503, -307, -131, null], "900 K": [-557, -360, -175, null]}, "second": {"300 K": [-412, -221, -73, null], "600 K": [-502, -307, -130, null], "900 K": [-556, -359, -174, null]}, "third": {"300 K": [-412, -221, -72, null], "600 K": [-502, -306, -130, null], "900 K": [-555, -358, -173, null]}}, "conductivity_over_relaxation_time_1e18_per_ohm_m_s": {"300 K": [0.052, 0.52, 5.0, null], "600 K": [0.051, 0.51, 4.9, null], "900 K": [0.049, 0.49, 4.8, null]}, "conductivity_over_relaxation_time_by_axis_1e18_per_ohm_m_s": {"best conducting": {"300 K": [0.055, 0.54, 5.3, null], "600 K": [0.053, 0.53, 5.2, null], "900 K": [0.052, 0.52, 5.1, null]}, "second": {"300 K": [0.053, 0.53, 5.1, null], "600 K": [0.052, 0.52, 5.0, null], "900 K": [0.05, 0.5, 4.9, null]}, "third": {"300 K": [0.048, 0.48, 4.6, null], "600 K": [0.047, 0.47, 4.5, null], "900 K": [0.045, 0.45, 4.4, null]}}, "fermi_level_above_the_conduction_band_bottom_eV": {"300 K": [-0.06, 0.01, 0.14, null], "600 K": [-0.17, -0.05, 0.12, null], "900 K": [-0.31, -0.12, 0.1, null]}, "conductivity_mass_in_electron_masses": {"300 K": [0.54, 0.54, 0.56, null], "600 K": [0.56, 0.56, 0.57, null], "900 K": [0.57, 0.57, 0.59, null]}, "seebeck_mass_in_electron_masses": {"300 K": [0.53, 0.53, 0.54, null], "600 K": [0.54, 0.54, 0.54, null], "900 K": [0.54, 0.54, 0.55, null]}, "highest_power_factor_over_relaxation_time_1e10_W_per_m_K2_s": {"300 K": 3.0, "600 K": 8.4, "900 K": 15}, "doping_at_that_power_factor_per_cm3": {"300 K": 4e+19, "600 K": 9e+19, "900 K": 2e+20}, "seebeck_coefficient_at_that_power_factor_microvolt_per_K": {"300 K": -129, "600 K": -136, "900 K": -136}, "gap_of_these_bands_eV": 7.18}, "structure": {"cell": {"a": 6.549, "b": 7.651, "c": 6.81, "beta": 116.28}, "sites": [["Al", "4a", 0, 0, 0], ["S", "4e", 0, 0.3356, 0.25], ["O", "8f", 0.0803, 0.2257, 0.1201], ["O", "8f", 0.187, 0.448, 0.3962], ["F", "4e", 0, 0.9234, 0.25]], "relaxed_in": "r²SCAN", "starting_structure": "a calculated one from the Open Quantum Materials Database"}, "ground_state": {"method": "r²SCAN", "program": "dft", "energy_above_hull_meV_per_atom": 0, "magnetic_order": "none"}, "notes_on_the_results": {"notes": ["The bands have a gap of 7.18 eV, against a gap of 7.18 eV without spin–orbit coupling.", "Within 0.3 eV of their bottom, the conduction bands have minima at Γ (one valley).", "A null Seebeck coefficient at one doping is where the Fermi level would lie over 0.5 eV beyond the gap, which wasn't calculated.", "The remaining notes are on the crystal's structure and ground state.", "The crystal's relaxation began in space group P-1 with 14 atoms in the primitive cell, and ended within 0.03 Å of the higher symmetry of space group C2/c."]}, "run_times": {"this_property": ["r²SCAN+SOC single point with band energies, 3 runs (14 atoms, 72 k-points): from 20 s (bands at 141 k-points) to 62 s (bands at 174 k-points) on 16 vCPUs (Intel Xeon), summing to 1.7 min.", "BoltzTraP2, band interpolation and Boltzmann transport (14 atoms, 7 bands, 358 irreducible k-points): 9 s on 4 vCPUs (Intel Xeon).", "BoltzTraP2, band interpolation and search for valleys (14 atoms, 7 bands, 358 irreducible k-points): 5 s on 4 vCPUs (Intel Xeon).", "Together these used 28 vCPU-minutes."]}}